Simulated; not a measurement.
{"material": "Zn₀.₅Cd₀.₅S/Ge on Ge(110)", "family": "junctions between semiconductors of different families", "design": {"substrate": "Ge", "face": "110", "first": "Zn0.5Cd0.5S", "second": "Ge"}, "junction": "Zn₀.₅Cd₀.₅S/Ge on Ge(110)", "substrate": "Ge", "face": "110", "method": "VASP. Each layer is strained to the substrate's lattice and relaxed in r²SCAN+rVV10. Its band edges are HSE06's, plus the shift that spin–orbit coupling gives the valence edge in r²SCAN. A superlattice of the two, relaxed in r²SCAN, lines them up. An alloy's conduction edge is the centre of its lowest unfolded valley. Its valence edge comes from the centre of its cell's three top levels, split again by the standard three-band formula, with its parents' calculated splitting under this strain and the cell's own strength of spin–orbit coupling.", "check_against_measurements": {"summary": "Against 14 measured junctions between families, the barrier for holes missed by 0.38 eV on average and by up to 0.75. Ten have germanium or its tin alloy as one side, six of them from one laboratory, and all ten steps came out too large in size. Only two join a III–V to a II–VI, and both came out about 0.2 eV too small. The other two, with silicon and copper chloride, came out 0.6 eV too small, and silicon-rich layers were left out of these rules after that was seen. Ten were measured on (001), where the offset depends on the interface's make-up, and all were calculated on (110). Barriers for electrons missed by 0.34 on average, their changes were no better than predicting none, and the gaps weren't scored.", "properties": {"barrier for holes": {"bar": "missed, with values 0.38 eV off on average against a bar of 0.34, though its error in a change is 0.17 where predicting no change has 0.49", "least_change_taken_as_resolved": "0.65 eV"}}, "failed": {"barrier for electrons": "an error in a change of 0.34 eV, against a bar of 0.17 and 0.33 for predicting no change"}}, "limits": "The atoms are at rest and the interfaces abrupt. Each layer is taken as coherent and uniform, whether or not it could be grown so. This method's gaps are mostly too small, by up to about 0.3 eV in cubic III–V compounds, 0.5 in cubic II–VI ones and 0.9 in ZnO, so it can close a narrow gap that is really open. Real interfaces between families mix and dope each other, which is left out. Against the centre of the top levels in cells of 256 atoms, in r²SCAN without spin–orbit coupling, an alloy's valence edge was mostly within 0.04 eV, but up to 0.12 too low in alloys of very unlike anions, whose highest, partly localised level lay up to 0.18 above it. The small cell also mixes the valleys, so the conduction edge can lie 0.3 eV above the cell's lowest level, and is then uncertain by about 0.1.", "definition": "A barrier is the step in energy that a carrier meets in passing from the first layer into the second, as the mean of the superlattice's two interfaces. For electrons it is the second layer's conduction edge less the first's, and for holes the first layer's valence edge less the second's.", "barriers_eV": {"HSE06": {"electrons": 0.208, "holes": -1.948}, "HSE06 with spin–orbit coupling": {"electrons": 0.208, "holes": -2.036}}, "alignment_as_calculated": "of type II, with electrons in the first layer and holes in the second, whose edges lie 0.51 eV apart (within the method's error of touching), though its smaller barrier is near enough to zero for the method's error to change the type", "first_layer": {"material": "Zn0.5Cd0.5S", "cell": "one special quasirandom structure of 32 atoms", "unstrained_a_by_Vegards_law_A": 5.617, "mean_strain_in_plane_percent": 0.59, "strain_along_growth_axis_percent": -0.7, "mean_tensile_stress_in_plane_GPa": 0.8, "mean_bond_lengths_A": {"Cd–S": 2.531, "Zn–S": 2.349}, "band_gap_eV": {"HSE06": 2.552, "HSE06 with spin–orbit coupling": 2.544}, "HSE06_valleys_above_conduction_edge_eV": {"Γ": [0.0], "L": [1.59, 1.59, 1.68, 1.68], "X": [1.83, 1.83, 1.75], "Δ": [1.95, 1.95, 1.93]}, "splitting_of_top_two_valence_bands_from_its_parents_under_this_strain_eV": 0.042, "small_cells_own_highest_level_above_the_valence_edge_eV": 0.023, "structure_before_relaxing": {"cell_A": [[7.99, 0.0, 0.0], [0.0, 11.3, 0.0], [0.0, 0.0, 7.916]], "symbols": ["Zn", "S", "Zn", "S", "Cd", "S", "Zn", "S", "Zn", "S", "Zn", "S", "Zn", "S", "Cd", "S", "Cd", "S", "Zn", "S", "Cd", "S", "Cd", "S", "Zn", "S", "Cd", "S", "Cd", "S", "Cd", "S"], "positions_A": [[0.0, 0.0, 0.989], [0.0, 1.412, 2.968], [1.998, 2.825, 2.968], [1.998, 4.238, 0.989], [0.0, 0.0, 4.947], [0.0, 1.412, 6.926], [1.998, 2.825, 6.926], [1.998, 4.238, 4.947], [0.0, 5.65, 0.989], [0.0, 7.062, 2.968], [1.998, 8.475, 2.968], [1.998, 9.888, 0.989], [0.0, 5.65, 4.947], [0.0, 7.062, 6.926], [1.998, 8.475, 6.926], [1.998, 9.888, 4.947], [3.995, 0.0, 0.989], [3.995, 1.412, 2.968], [5.993, 2.825, 2.968], [5.993, 4.238, 0.989], [3.995, 0.0, 4.947], [3.995, 1.412, 6.926], [5.993, 2.825, 6.926], [5.993, 4.238, 4.947], [3.995, 5.65, 0.989], [3.995, 7.062, 2.968], [5.993, 8.475, 2.968], [5.993, 9.888, 0.989], [3.995, 5.65, 4.947], [3.995, 7.062, 6.926], [5.993, 8.475, 6.926], [5.993, 9.888, 4.947]]}, "structure_after_relaxing": {"cell_A": [[7.99, 0.0, 0.0], [0.0, 11.3, 0.0], [0.0, 0.0, 7.888]], "symbols": ["Zn", "S", "Zn", "S", "Cd", "S", "Zn", "S", "Zn", "S", "Zn", "S", "Zn", "S", "Cd", "S", "Cd", "S", "Zn", "S", "Cd", "S", "Cd", "S", "Zn", "S", "Cd", "S", "Cd", "S", "Cd", "S"], "positions_A": [[0.034, 0.069, 1.029], [0.001, 1.567, 2.832], [1.963, 2.89, 2.917], [1.997, 4.248, 0.99], [0.044, 0.075, 4.883], [0.133, 1.432, 7.022], [1.964, 2.885, 6.948], [1.869, 4.111, 4.931], [0.038, 5.576, 1.024], [0.129, 6.924, 2.957], [1.957, 8.4, 2.919], [1.863, 9.894, 1.113], [0.039, 5.563, 4.888], [0.004, 6.787, 6.899], [1.952, 8.403, 6.949], [1.992, 9.755, 4.812], [3.946, 0.049, 1.03], [3.997, 1.698, 2.951], [6.03, 2.898, 2.915], [5.991, 4.376, 1.11], [3.944, 0.063, 4.879], [3.879, 1.567, 6.901], [6.043, 2.886, 6.948], [6.112, 4.243, 4.812], [3.956, 5.586, 1.026], [3.873, 7.059, 2.833], [6.04, 8.384, 2.914], [6.113, 10.033, 0.991], [3.947, 5.565, 4.882], [3.997, 6.922, 7.016], [6.044, 8.395, 6.951], [5.991, 9.896, 4.931]]}}, "second_layer": {"material": "Ge", "cell": "four atoms", "unstrained_a_by_Vegards_law_A": 5.65, "mean_strain_in_plane_percent": 0.0, "strain_along_growth_axis_percent": -0.0, "mean_tensile_stress_in_plane_GPa": -0.1, "mean_bond_lengths_A": {"Ge–Ge": 2.447}, "band_gap_eV": {"HSE06": 0.812, "HSE06 with spin–orbit coupling": 0.716}, "HSE06_valleys_above_conduction_edge_eV": {"L": [-0.0, -0.0, 0.0, 0.0], "Γ": [0.09], "Δ": [0.24, 0.24, 0.24], "X": [0.44, 0.44, 0.44]}, "r2SCAN_splitting_of_top_two_valence_bands_eV": 0.0, "structure_before_relaxing": {"cell_A": [[3.995, 0.0, 0.0], [0.0, 5.65, 0.0], [0.0, 0.0, 3.995]], "symbols": ["Ge", "Ge", "Ge", "Ge"], "positions_A": [[0.0, 0.0, 0.999], [0.0, 1.412, 2.996], [1.998, 2.825, 2.996], [1.998, 4.238, 0.999]]}, "structure_after_relaxing": {"cell_A": [[3.995, 0.0, 0.0], [0.0, 5.65, 0.0], [0.0, 0.0, 3.995]], "symbols": ["Ge", "Ge", "Ge", "Ge"], "positions_A": [[0.0, 0.0, 0.999], [0.0, 1.412, 2.996], [1.998, 2.825, 2.996], [1.998, 4.238, 0.999]]}}, "superlattice_before_relaxing": {"cell_A": [[7.99, 0.0, 0.0], [0.0, 11.3, 0.0], [0.0, 0.0, 31.756]], "symbols": ["Zn", "S", "Zn", "S", "Cd", "S", "Zn", "S", "Zn", "S", "Zn", "S", "Zn", "S", "Cd", "S", "Cd", "S", "Zn", "S", "Cd", "S", "Cd", "S", "Zn", "S", "Cd", "S", "Cd", "S", "Cd", "S", "Zn", "S", "Zn", "S", "Cd", "S", "Zn", "S", "Zn", "S", "Zn", "S", "Zn", "S", "Cd", "S", "Cd", "S", "Zn", "S", "Cd", "S", "Cd", "S", "Zn", "S", "Cd", "S", "Cd", "S", "Cd", "S", "Ge", "Ge", "Ge", "Ge", "Ge", "Ge", "Ge", "Ge", "Ge", "Ge", "Ge", "Ge", "Ge", "Ge", "Ge", "Ge", "Ge", "Ge", "Ge", "Ge", "Ge", "Ge", "Ge", "Ge", "Ge", "Ge", "Ge", "Ge", "Ge", "Ge", "Ge", "Ge", "Ge", "Ge", "Ge", "Ge", "Ge", "Ge", "Ge", "Ge", "Ge", "Ge", "Ge", "Ge", "Ge", "Ge", "Ge", "Ge", "Ge", "Ge", "Ge", "Ge", "Ge", "Ge", "Ge", "Ge", "Ge", "Ge", "Ge", "Ge", "Ge", "Ge", "Ge", "Ge"], "positions_A": [[0.034, 0.069, 1.029], [0.001, 1.567, 2.832], [1.963, 2.89, 2.917], [1.997, 4.248, 0.99], [0.044, 0.075, 4.883], [0.133, 1.432, 7.022], [1.964, 2.885, 6.948], [1.869, 4.111, 4.931], [0.038, 5.576, 1.024], [0.129, 6.924, 2.957], [1.957, 8.4, 2.919], [1.863, 9.894, 1.113], [0.039, 5.563, 4.888], [0.004, 6.787, 6.899], [1.952, 8.403, 6.949], [1.992, 9.755, 4.812], [3.946, 0.049, 1.03], [3.997, 1.698, 2.951], [6.03, 2.898, 2.915], [5.991, 4.376, 1.11], [3.944, 0.063, 4.879], [3.879, 1.567, 6.901], [6.043, 2.886, 6.948], [6.112, 4.243, 4.812], [3.956, 5.586, 1.026], [3.873, 7.059, 2.833], [6.04, 8.384, 2.914], [6.113, 10.033, 0.991], [3.947, 5.565, 4.882], [3.997, 6.922, 7.016], [6.044, 8.395, 6.951], [5.991, 9.896, 4.931], [0.034, 0.069, 8.917], [0.001, 1.567, 10.72], [1.963, 2.89, 10.805], [1.997, 4.248, 8.877], [0.044, 0.075, 12.771], [0.133, 1.432, 14.91], [1.964, 2.885, 14.836], [1.869, 4.111, 12.819], [0.038, 5.576, 8.912], [0.129, 6.924, 10.845], [1.957, 8.4, 10.807], [1.863, 9.894, 9.001], [0.039, 5.563, 12.776], [0.004, 6.787, 14.787], [1.952, 8.403, 14.837], [1.992, 9.755, 12.7], [3.946, 0.049, 8.918], [3.997, 1.698, 10.839], [6.03, 2.898, 10.803], [5.991, 4.376, 8.998], [3.944, 0.063, 12.767], [3.879, 1.567, 14.789], [6.043, 2.886, 14.836], [6.112, 4.243, 12.7], [3.956, 5.586, 8.913], [3.873, 7.059, 10.721], [6.04, 8.384, 10.802], [6.113, 10.033, 8.879], [3.947, 5.565, 12.77], [3.997, 6.922, 14.903], [6.044, 8.395, 14.839], [5.991, 9.896, 12.819], [7.99, 0.0, 16.774], [7.99, 1.412, 18.772], [1.998, 2.825, 18.772], [1.998, 4.238, 16.774], [7.99, 0.0, 20.77], [7.99, 1.412, 22.767], [1.998, 2.825, 22.767], [1.998, 4.238, 20.77], [7.99, 0.0, 24.765], [7.99, 1.412, 26.762], [1.998, 2.825, 26.762], [1.998, 4.238, 24.765], [7.99, 0.0, 28.76], [7.99, 1.412, 30.757], [1.998, 2.825, 30.757], [1.998, 4.238, 28.76], [7.99, 5.65, 16.774], [7.99, 7.062, 18.772], [1.998, 8.475, 18.772], [1.998, 9.888, 16.774], [7.99, 5.65, 20.77], [7.99, 7.062, 22.767], [1.998, 8.475, 22.767], [1.998, 9.888, 20.77], [7.99, 5.65, 24.765], [7.99, 7.062, 26.762], [1.998, 8.475, 26.762], [1.998, 9.888, 24.765], [7.99, 5.65, 28.76], [7.99, 7.062, 30.757], [1.998, 8.475, 30.757], [1.998, 9.888, 28.76], [3.995, 0.0, 16.774], [3.995, 1.412, 18.772], [5.993, 2.825, 18.772], [5.993, 4.238, 16.774], [3.995, 0.0, 20.77], [3.995, 1.412, 22.767], [5.993, 2.825, 22.767], [5.993, 4.238, 20.77], [3.995, 0.0, 24.765], [3.995, 1.412, 26.762], [5.993, 2.825, 26.762], [5.993, 4.238, 24.765], [3.995, 0.0, 28.76], [3.995, 1.412, 30.757], [5.993, 2.825, 30.757], [5.993, 4.238, 28.76], [3.995, 5.65, 16.774], [3.995, 7.062, 18.772], [5.993, 8.475, 18.772], [5.993, 9.888, 16.774], [3.995, 5.65, 20.77], [3.995, 7.062, 22.767], [5.993, 8.475, 22.767], [5.993, 9.888, 20.77], [3.995, 5.65, 24.765], [3.995, 7.062, 26.762], [5.993, 8.475, 26.762], [5.993, 9.888, 24.765], [3.995, 5.65, 28.76], [3.995, 7.062, 30.757], [5.993, 8.475, 30.757], [5.993, 9.888, 28.76]]}, "superlattice_after_relaxing": {"cell_A": [[7.99, 0.0, 0.0], [0.0, 11.3, 0.0], [0.0, 0.0, 31.756]], "symbols": ["Zn", "S", "Zn", "S", "Cd", "S", "Zn", "S", "Zn", "S", "Zn", "S", "Zn", "S", "Cd", "S", "Cd", "S", "Zn", "S", "Cd", "S", "Cd", "S", "Zn", "S", "Cd", "S", "Cd", "S", "Cd", "S", "Zn", "S", "Zn", "S", "Cd", "S", "Zn", "S", "Zn", "S", "Zn", "S", "Zn", "S", "Cd", "S", "Cd", "S", "Zn", "S", "Cd", "S", "Cd", "S", "Zn", "S", "Cd", "S", "Cd", "S", "Cd", "S", "Ge", "Ge", "Ge", "Ge", "Ge", "Ge", "Ge", "Ge", "Ge", "Ge", "Ge", "Ge", "Ge", "Ge", "Ge", "Ge", "Ge", "Ge", "Ge", "Ge", "Ge", "Ge", "Ge", "Ge", "Ge", "Ge", "Ge", "Ge", "Ge", "Ge", "Ge", "Ge", "Ge", "Ge", "Ge", "Ge", "Ge", "Ge", "Ge", "Ge", "Ge", "Ge", "Ge", "Ge", "Ge", "Ge", "Ge", "Ge", "Ge", "Ge", "Ge", "Ge", "Ge", "Ge", "Ge", "Ge", "Ge", "Ge", "Ge", "Ge", "Ge", "Ge", "Ge", "Ge"], "positions_A": [[0.03, -0.068, 0.924], [0.002, 1.349, 2.818], [1.964, 2.667, 2.891], [2.0, 4.14, 0.994], [0.041, -0.134, 4.868], [0.127, 1.212, 7.003], [1.963, 2.653, 6.922], [1.862, 3.879, 4.911], [0.026, 5.545, 0.953], [0.13, 6.699, 3.007], [1.963, 8.15, 2.873], [1.876, 9.684, 1.055], [0.036, 5.33, 4.905], [0.001, 6.574, 6.887], [1.952, 8.191, 6.87], [1.991, 9.552, 4.736], [3.951, -0.068, 0.933], [3.997, 1.493, 2.96], [6.03, 2.674, 2.835], [5.998, 4.174, 0.986], [3.944, -0.148, 4.876], [3.876, 1.337, 6.907], [6.036, 2.659, 6.88], [6.111, 4.02, 4.738], [3.975, 5.54, 0.909], [3.878, 6.824, 2.867], [6.04, 8.13, 2.876], [6.107, 9.793, 0.937], [3.942, 5.32, 4.897], [3.996, 6.712, 6.999], [6.042, 8.188, 6.884], [5.991, 9.686, 4.861], [0.032, -0.159, 8.891], [0.0, 1.344, 10.689], [1.963, 2.665, 10.752], [1.997, 4.026, 8.837], [0.037, -0.165, 12.733], [0.108, 1.282, 14.863], [1.969, 2.766, 14.856], [1.873, 3.874, 12.764], [0.033, 5.349, 8.885], [0.13, 6.69, 10.817], [1.957, 8.166, 10.731], [1.862, 9.666, 8.932], [0.038, 5.318, 12.745], [0.001, 6.705, 14.695], [1.951, 8.391, 14.851], [1.989, 9.546, 12.588], [3.946, -0.178, 8.931], [3.995, 1.473, 10.855], [6.027, 2.671, 10.741], [5.988, 4.144, 8.935], [3.943, -0.176, 12.783], [3.873, 1.317, 14.862], [6.004, 2.795, 14.854], [6.108, 4.016, 12.627], [3.957, 5.361, 8.886], [3.87, 6.82, 10.703], [6.038, 8.138, 10.734], [6.111, 9.807, 8.826], [3.946, 5.326, 12.76], [3.992, 6.818, 14.839], [6.038, 8.373, 14.889], [5.987, 9.678, 12.718], [8.004, 0.141, 16.907], [7.992, 1.671, 18.817], [1.997, 3.073, 18.83], [1.997, 4.295, 16.723], [7.986, 0.217, 20.792], [7.992, 1.642, 22.783], [1.998, 3.058, 22.807], [1.997, 4.482, 20.817], [7.998, 0.227, 24.779], [7.998, 1.63, 26.775], [2.007, 3.038, 26.814], [2.002, 4.457, 24.814], [7.996, 0.234, 28.774], [8.006, 1.499, 30.854], [1.982, 2.947, 30.707], [1.998, 4.49, 28.797], [8.009, 5.719, 16.844], [7.992, 7.313, 18.741], [1.994, 8.722, 18.85], [1.987, 10.028, 16.808], [7.985, 5.885, 20.756], [7.992, 7.284, 22.773], [1.997, 8.695, 22.833], [1.995, 10.112, 20.847], [7.996, 5.871, 24.776], [7.996, 7.297, 26.764], [2.008, 8.7, 26.829], [2.002, 10.113, 24.825], [7.993, 5.893, 28.755], [7.99, 7.108, 30.863], [1.982, 8.537, 30.747], [2.001, 10.114, 28.841], [3.97, 0.138, 16.886], [3.988, 1.662, 18.806], [5.988, 3.064, 18.862], [5.983, 4.381, 16.832], [3.997, 0.215, 20.785], [3.997, 1.646, 22.771], [5.996, 3.055, 22.83], [5.991, 4.471, 20.843], [3.997, 0.225, 24.758], [4.0, 1.619, 26.755], [5.995, 3.035, 26.82], [5.997, 4.46, 24.827], [4.003, 0.23, 28.755], [3.997, 1.587, 30.766], [6.024, 2.943, 30.722], [6.005, 4.478, 28.804], [3.965, 5.729, 16.895], [3.986, 7.312, 18.78], [5.988, 8.728, 18.815], [5.994, 10.072, 16.785], [3.999, 5.887, 20.783], [3.997, 7.289, 22.79], [5.996, 8.696, 22.825], [5.992, 10.099, 20.831], [3.998, 5.87, 24.783], [4.002, 7.284, 26.775], [5.995, 8.703, 26.803], [5.997, 10.12, 24.809], [4.004, 5.895, 28.779], [4.004, 7.148, 30.871], [6.017, 8.548, 30.711], [6.003, 10.113, 28.809]]}, "run_times": ["r²SCAN+rVV10 relaxation of a strained layer in VASP, 2 runs (4 to 32 atoms): 65 to 4,004 s each on 16 vCPUs (AMD EPYC, Intel Xeon).", "r²SCAN and HSE06 levels of a strained layer in VASP, 2 runs (4 to 32 atoms): 246 to 1,584 s each on 16 vCPUs (AMD EPYC, Intel Xeon).", "r²SCAN levels of a strained layer, without and with spin–orbit coupling, in VASP, 2 runs (4 to 32 atoms): 62 to 698 s each on 16 vCPUs (AMD EPYC, Intel Xeon).", "r²SCAN relaxation of the superlattice in VASP (128 atoms): 3,091 s on 60 vCPUs (Intel Xeon)."]}